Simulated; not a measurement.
{"formula": "KSn2(PO4)3", "space_group": "R-3", "property": "spin–orbit splittings at the band edges", "method": {"name": "r²SCAN with spin–orbit coupling", "program": "dft", "known_error": "In our tests on 11 semiconductors with no atom heavier than tellurium, r²SCAN's split-off energies were typically 5% under the measured ones (in Carrier and Wei, arXiv:cond-mat/0403409), while its gaps are usually too narrow, and its spin splittings have had only one test against measurement (Sakano et al., arXiv:1205.3005)."}, "notes": ["The bands, and so the gap, were made self-consistent with spin–orbit coupling, with no atom moved.", "The crystal has an inversion, which with time reversal keeps every level twofold, so no band's spins are split.", "Coordinates of k are in the reciprocal axes of the conventional cell.", "The remaining notes are on the crystal's structure and ground state.", "The gap in r²SCAN is typically 20 to 30% too narrow, by our tests."], "values": {"r²SCAN_gap_without_the_coupling_eV": 4.63, "r²SCAN_gap_with_the_coupling_eV": 4.63, "valence_top_at": "zone-boundary point k = (0, 0.5, 1)", "conduction_bottom_at": "Γ", "valence_spin_splitting_meV": 0, "valence_spin_splitting_coefficient_α_eV_Å": 0, "conduction_spin_splitting_meV": 0, "conduction_spin_splitting_coefficient_α_eV_Å": 0}, "structure": {"cell": {"a": 8.362, "c": 23.667}, "sites": [["K", "3a", 0, 0, 0], ["K", "3b", 0, 0, 0.5], ["Sn", "6c", 0, 0, 0.1478], ["Sn", "6c", 0, 0, 0.3462], ["P", "18f", 0.0002, 0.29, 0.2505], ["O", "18f", 0.0261, 0.2134, 0.1947], ["O", "18f", 0.032, 0.8298, 0.0926], ["O", "18f", 0.0762, 0.8582, 0.3995], ["O", "18f", 0.085, 0.8556, 0.7025]], "relaxed_in": "r²SCAN", "starting_structure": "a measured one from the Crystallography Open Database"}, "ground_state": {"method": "r²SCAN", "program": "dft", "energy_above_hull_meV_per_atom": 0, "magnetic_order": "none"}, "notes_on_the_results": {"notes": ["Without the coupling, neither edge is a threefold level that lies clear of the other bands, so no split-off energy is given."]}, "run_times": {"this_property": ["r²SCAN+SOC single point with band energies (36 atoms, 25 k-points, with a search for the band edges over many further k-points): 36 s on 16 vCPUs (AMD EPYC)."]}}